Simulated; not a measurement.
{"material": "amorphous Al₂O₃", "defect": "interstitial N", "method": "These results are calculated by density functional theory, in the hybrid HSE06 unless a key names another functional. The film is modelled by 6 periodic cells, with no surface, which were chosen from 8 for a low energy and a wide gap. First the learned potential PET-MAD-S 1.6 quenched them from the melt at about 60 K/ps, with springs to keep hot anions from pairing. r²SCAN then aged each by keeping whichever of over 100 local disturbances lowered it, and r²SCAN+rVV10 relaxed it to zero stress. Plain r²SCAN then relaxed its atoms once more. Each site is a random hollow of a cell. The film only relaxes about the defect, and isn't melted or annealed with it, so an impurity that was there during growth may be bonded otherwise. The search can move the defect by a bond or more, and to another place at each charge. Our plane-wave PAW DFT code relaxed each charge at fixed volume and spin, first in r²SCAN (500 eV) from distorted starts and from the neighbouring charges' structures, and then in HSE06 (450 eV) from the best of those, at the k-point (¼, ¼, ¼), with Γ too for the band edges. Spin–orbit coupling and zero-point motion are left out. Charged cells have Kumagai and Oba's correction, and vertical levels that of Gake et al., both in our own code, with the film's dielectric constants from perturbation theory in r²SCAN, at Γ in one to three of its cells.", "known_error": "In our tests, mostly on vacancies, H and main-group guests in oxides and nitrides, a site's thermodynamic level in HSE06 moved by 0.05 eV in VASP at the same structures (root mean square), by 0.2 in a cell four times as large, and by 0.2 with 60% more starts, which moved a mean of six sites by 0.1. Most hardly moved, and a few by 1 eV or more. Those starts moved HSE06's vertical levels by 0.4 eV, and formation energies in both HSE06 and r²SCAN by 0.2, apart from two sites in Si₃N₄. Where we compared them, HSE06's gaps of such cells lay from about 1.5 eV under measured ones (SiO₂ and AlN) to about 1 over (Nb₂O₅), so whether a level near an edge is in a real film's gap isn't settled.", "check_against_measurements": "In HSE06, eleven vertical levels in amorphous oxides were 0.9 eV from measured absorption, photoemission and detrapping energies (root mean square), which misses our bar of 0.6, though an absorption also has the attraction that these leave out. The error in a change was 1.2 eV, against 2.1 for predicting none. HSE06's thermodynamic levels in two silicate glasses failed against redox potentials in melts: under 80% of pairs were in order, and changes were worse than predicting none. A melt compensates each charge and these cells don't, and the errors follow the defect's charge, by about 1 eV for each unit.", "definitions": "A level is the Fermi level at which two relaxed charges are equal in energy, whatever barrier lies between them. A vertical level keeps the atoms of its first charge, and has no attraction between electron and hole. Each method's edges are its own highest filled and lowest empty levels of the same cell with nothing added. They can be tail states, and they and the film's own traps can lie on the miscoordinated atoms that a fast quench leaves. U is the level at which a charge gains an electron less that at which it loses one. It is given only at sites where every carrier is on or beside the defect, so its mean needn't be the difference of the mean levels. A carrier counts as spread if under about half of it lies in a sphere of 15 atoms' volume. So small a cell can't hold a shallow, hydrogen-like state. A state with no unpaired electron is spin-restricted. Each method has its own state of each charge, which is the lowest that it found, except that one with a spread carrier has to be 0.7 eV lower to count, and one with a carrier trapped elsewhere 0.5 eV. Charges that weren't tried can be lower, as the film itself can trap further carriers. A bond is any contact within 0.45 Å of the covalent radii's sum that no third atom bridges at over 80°. Formation energies have the Fermi level at the method's own valence edge, and exchange atoms with N₂ molecules. They leave out what the glass itself gained, where undoing the defect shows a gain. An atom's spin or share is that in its Voronoi cell.", "charges_tried": ["+1", "0", "−1", "−2", "−3"], "site": "6 of 6", "place_angstrom": [6.32, 6.2, 4.87], "the_host_cells_atoms_by_number_of_bonds_in_r2scan": {"Al": {"4": 23, "5": 18, "6": 3}, "O": {"2": 2, "3": 60, "4": 4}}, "structure_before_relaxing_made_from_the_r2scan_host": {"lattice_angstrom": [[10.379, -0.126, -0.168], [-0.122, 10.994, 0.298], [-0.164, 0.294, 10.325]], "positions_angstrom": {"Al1": [9.37, 5.5, 9.98], "Al2": [4.65, 4.14, 8.92], "Al3": [6.24, 9.67, 0.53], "Al4": [5.31, 1.0, 8.33], "Al5": [2.15, 4.43, 6.67], "Al6": [9.16, 10.41, 7.39], "Al7": [10.15, 7.38, 1.06], "Al8": [6.72, 7.25, 6.27], "Al9": [5.57, 5.66, 3.26], "Al10": [0.75, 8.6, 6.04], "Al11": [1.83, 10.7, 7.97], "Al12": [3.55, 9.36, 9.43], "Al13": [1.16, 7.33, 8.89], "Al14": [2.05, 1.73, 5.33], "Al15": [7.47, 1.43, 6.8], "Al16": [10.28, 11.08, 3.56], "Al17": [8.65, 8.2, 3.78], "Al18": [3.04, 5.98, 4.01], "Al19": [3.95, 3.55, 1.84], "Al20": [4.0, 6.62, 7.93], "Al21": [2.92, 0.42, 2.65], "Al22": [7.67, 2.97, 0.29], "Al23": [0.22, 1.63, 0.87], "Al24": [8.01, 4.48, 5.14], "Al25": [8.55, 0.62, 9.44], "Al26": [1.61, 8.7, 3.57], "Al27": [1.1, 4.72, 2.21], "Al28": [7.91, 8.29, 9.04], "Al29": [9.87, 2.8, 3.22], "Al30": [7.86, 5.78, 2.03], "Al31": [0.35, 6.05, 4.68], "Al32": [4.38, 8.55, 2.34], "Al33": [7.7, 0.39, 2.15], "Al34": [0.78, 10.07, 10.88], "Al35": [10.03, 5.36, 7.37], "Al36": [4.69, 3.72, 5.64], "Al37": [6.99, 10.04, 4.84], "Al38": [2.98, 2.4, 10.17], "Al39": [3.97, 9.02, 6.15], "Al40": [5.11, 0.81, 4.88], "Al41": [5.52, 6.89, 0.17], "Al42": [7.06, 4.31, 7.69], "Al43": [6.58, 2.65, 3.2], "Al44": [0.52, 2.28, 8.1], "O45": [4.55, 5.19, 4.71], "O46": [7.18, 8.22, 4.81], "O47": [6.41, 8.48, 9.95], "O48": [0.77, 9.97, 4.61], "O49": [6.97, 5.53, 6.29], "O50": [1.69, 1.3, 7.05], "O51": [0.57, 3.09, 1.83], "O52": [8.92, 2.34, 10.09], "O53": [8.6, 4.95, 8.4], "O54": [5.81, 9.51, 2.21], "O55": [10.44, 4.52, 3.46], "O56": [5.61, 1.06, 6.58], "O57": [8.2, 3.13, 3.87], "O58": [7.76, 3.13, 6.46], "O59": [5.17, 9.98, 5.28], "O60": [2.89, 7.78, 8.69], "O61": [2.81, 4.63, 2.67], "O62": [3.76, 3.77, 0.11], "O63": [8.71, 7.18, 10.12], "O64": [7.9, 10.87, 6.22], "O65": [0.64, 3.85, 7.33], "O66": [8.39, 4.48, 0.94], "O67": [7.63, 10.67, 0.83], "O68": [3.2, 5.08, 7.87], "O69": [5.5, 3.97, 2.48], "O70": [1.29, 2.3, 9.73], "O71": [0.74, 8.18, -0.24], "O72": [4.92, 7.58, 6.72], "O73": [1.93, 5.6, 5.42], "O74": [5.42, 2.56, 4.56], "O75": [4.33, 7.06, 3.25], "O76": [9.32, 1.2, 2.35], "O77": [6.41, 3.8, 9.38], "O78": [3.05, 9.62, 2.83], "O79": [6.94, 1.99, 1.59], "O80": [3.31, 0.85, 4.36], "O81": [7.06, 1.18, 8.53], "O82": [4.19, 8.06, 0.6], "O83": [9.46, 1.14, 7.66], "O84": [2.98, 3.16, 5.77], "O85": [8.5, 10.0, 3.59], "O86": [2.47, 8.45, 5.41], "O87": [6.21, 6.28, 1.62], "O88": [0.34, 5.85, 1.19], "O89": [2.14, 10.47, 9.74], "O90": [10.05, 7.63, 4.68], "O91": [1.61, 6.89, 3.4], "O92": [10.93, 8.78, 1.91], "O93": [3.58, 1.74, 1.61], "O94": [5.32, 3.91, 7.24], "O95": [10.02, 11.2, 10.48], "O96": [4.12, 2.17, 8.88], "O97": [3.39, 10.0, 7.56], "O98": [0.5, 5.73, 9.14], "O99": [4.87, 10.58, 9.69], "O100": [1.16, 11.48, 2.37], "O101": [6.63, 0.63, 3.67], "O102": [5.1, 6.08, 9.18], "O103": [7.79, 7.94, 7.4], "O104": [0.53, 7.24, 7.24], "O105": [0.4, 9.88, 7.29], "O106": [7.31, 5.49, 3.72], "O107": [0.53, 1.77, 4.43], "O108": [8.49, 9.93, 8.92], "O109": [8.81, 7.24, 2.33], "O110": [9.52, 5.26, 5.68], "N111": [6.32, 6.2, 4.87]}}, "gap_in_hse06_ev": 5.28, "gap_in_r2scan_ev": 4.16, "levels": [{"charges": "+1/0", "above_valence_edge_in_hse06_ev": 1.94, "below_conduction_edge_in_hse06_ev": 3.34, "above_valence_edge_in_r2scan_ev": 0.94}, {"charges": "0/−1", "above_valence_edge_in_hse06_ev": 2.31, "below_conduction_edge_in_hse06_ev": 2.97, "above_valence_edge_in_r2scan_ev": 1.34}, {"charges": "−1/−2", "above_valence_edge_in_hse06_ev": 3.22, "below_conduction_edge_in_hse06_ev": 2.06, "above_valence_edge_in_r2scan_ev": 2.12}, {"charges": "−2/−3", "above_valence_edge_in_hse06_ev": 3.02, "below_conduction_edge_in_hse06_ev": 2.26, "above_valence_edge_in_r2scan_ev": 2.25}, {"charges": "−1/−3", "above_valence_edge_in_hse06_ev": 3.12, "below_conduction_edge_in_hse06_ev": 2.16, "above_valence_edge_in_r2scan_ev": 2.18}], "vertical_levels": [{"from_charge": "0", "to_charge": "−1", "above_valence_edge_in_hse06_ev": 4.82, "below_conduction_edge_in_hse06_ev": 0.46}, {"from_charge": "−2", "to_charge": "−3", "above_valence_edge_in_hse06_ev": 5.36, "below_conduction_edge_in_hse06_ev": -0.08, "notes_on_hse06": ["Here it lies within the conduction band."]}], "u_by_charge_in_hse06_ev": {"0": 0.36, "−1": 0.91, "−2": -0.2}, "states_in_hse06": [{"charge": "+1", "unpaired_electrons": 0, "carriers": "on or beside the defect", "lowest_of_the_charges_tried_at_fermi_levels": "below 1.94 eV", "formation_energy_in_hse06_ev": 2.57, "formation_energy_in_r2scan_ev": 3.55, "correction_included_in_hse06_ev": 0.27, "bonds_of_the_added_N": "O at 1.40, O at 1.43, Al at 1.92, Al at 2.07 Å", "new_bonds_between_anions": ["O49–N111 at 1.40 Å", "O106–N111 at 1.43 Å"], "other_minima": [{"uncorrected_energy_over_this_in_hse06_ev": 0.56, "unpaired_electrons": 2}], "unpaired_electrons_tried_in_either_method": [0, 2], "starts": {"HSE06": 2, "r²SCAN": 33}, "largest_force_ev_per_angstrom": 0.018, "relaxed_positions_of_atoms_that_moved_over_0.15_angstrom": {"Al1": [9.48, 5.4, 10.04], "Al5": [2.28, 4.44, 6.57], "Al7": [10.62, 7.16, 1.64], "Al8": [6.51, 7.16, 6.51], "Al9": [5.46, 5.82, 3.18], "Al13": [1.16, 7.36, 9.11], "Al14": [2.27, 1.78, 5.34], "Al15": [7.44, 1.4, 6.63], "Al16": [9.81, 10.03, 3.24], "Al17": [8.33, 7.64, 4.1], "Al18": [2.93, 5.94, 3.88], "Al23": [0.3, 1.45, 0.68], "Al24": [8.77, 3.95, 4.97], "Al26": [1.69, 8.8, 3.77], "Al27": [0.9, 4.36, 2.39], "Al28": [7.9, 8.14, 9.13], "Al29": [9.96, 2.05, 3.23], "Al30": [8.03, 6.02, 1.48], "Al33": [7.47, 0.38, 2.11], "Al34": [0.82, 10.11, 11.04], "Al35": [10.16, 5.35, 7.48], "Al36": [4.91, 3.87, 5.58], "Al40": [5.2, 0.85, 4.73], "Al42": [7.28, 4.07, 7.82], "Al43": [6.76, 3.09, 3.18], "O45": [4.43, 5.24, 4.58], "O46": [7.17, 8.26, 5.36], "O48": [0.62, 9.93, 4.66], "O49": [6.75, 5.68, 5.55], "O51": [0.42, 2.76, 1.92], "O53": [8.77, 4.75, 8.47], "O54": [5.68, 9.68, 2.13], "O55": [10.32, 4.41, 3.69], "O57": [8.43, 2.59, 3.89], "O58": [7.94, 3.1, 6.42], "O61": [2.65, 4.53, 2.67], "O63": [8.65, 7.03, 10.32], "O67": [7.49, 10.76, 0.74], "O69": [5.45, 4.17, 2.4], "O71": [0.93, 8.02, 0.24], "O72": [4.78, 7.57, 6.83], "O74": [5.63, 2.66, 4.49], "O75": [4.17, 7.09, 3.08], "O76": [9.31, 0.59, 2.41], "O79": [6.99, 2.09, 1.71], "O80": [3.42, 0.91, 4.24], "O81": [7.1, 1.17, 8.37], "O84": [3.23, 3.19, 5.8], "O85": [8.21, 9.4, 3.57], "O87": [6.33, 6.44, 1.67], "O88": [0.35, 5.58, 1.33], "O90": [9.96, 7.54, 4.87], "O91": [1.47, 7.01, 3.29], "O92": [10.74, 8.93, 2.16], "O94": [5.59, 4.19, 7.2], "O95": [9.93, 11.02, 10.36], "O100": [1.39, 11.32, 1.85], "O101": [6.63, 0.43, 3.68], "O103": [7.49, 7.1, 7.86], "O104": [0.5, 7.28, 7.44], "O106": [7.64, 4.79, 3.73], "O107": [0.79, 1.92, 4.55], "O108": [8.41, 9.76, 8.71], "O109": [9.02, 6.93, 2.58], "O110": [9.51, 5.26, 5.84], "N111": [7.07, 6.0, 4.22]}}, {"charge": "0", "unpaired_electrons": 1, "carriers": "on or beside the defect", "lowest_of_the_charges_tried_at_fermi_levels": "above 1.94 eV and below 2.31 eV", "formation_energy_in_hse06_ev": 4.51, "formation_energy_in_r2scan_ev": 4.49, "bonds_of_the_added_N": "O at 1.34, Al at 1.90, Al at 1.92 Å", "new_bonds_between_anions": ["O46–N111 at 1.34 Å"], "atoms_with_most_spin": [{"atom": "N111", "spin": 0.68}, {"atom": "O46", "spin": 0.24, "from_the_added_atom_angstrom": 1.3, "bonds": "N at 1.34, Al at 1.93 Å"}], "unpaired_electrons_tried_in_either_method": [1, 3], "starts": {"HSE06": 1, "r²SCAN": 29}, "largest_force_ev_per_angstrom": 0.029, "relaxed_positions_of_atoms_that_moved_over_0.15_angstrom": {"Al3": [6.01, 9.88, 0.68], "Al7": [10.25, 7.29, 1.13], "Al8": [6.43, 7.19, 6.89], "Al10": [0.52, 8.59, 6.19], "Al13": [1.05, 7.39, 9.02], "Al14": [2.25, 1.71, 5.27], "Al16": [10.76, 11.28, 3.42], "Al17": [9.25, 8.56, 3.35], "Al20": [3.77, 6.59, 8.04], "Al21": [3.39, 0.11, 2.4], "Al23": [0.21, 1.67, 0.67], "Al26": [1.48, 8.57, 3.79], "Al28": [7.81, 8.44, 9.47], "Al32": [4.13, 8.44, 2.18], "Al34": [0.83, 10.19, 11.13], "Al41": [5.77, 6.92, 0.01], "O46": [8.61, 8.66, 6.6], "O47": [6.66, 8.66, 10.78], "O48": [0.37, 9.97, 4.52], "O49": [7.01, 5.63, 6.45], "O54": [4.88, 10.1, 2.06], "O60": [2.73, 7.84, 8.69], "O63": [8.93, 7.27, 10.07], "O64": [7.93, 11.12, 6.15], "O67": [7.43, 10.84, 0.89], "O71": [0.96, 8.21, 0.07], "O72": [4.64, 7.51, 6.76], "O76": [9.42, 1.03, 2.51], "O78": [2.76, 9.32, 2.83], "O79": [7.13, 2.09, 1.71], "O80": [3.4, 0.75, 4.22], "O82": [4.3, 8.05, 0.45], "O85": [7.95, 9.71, 3.47], "O86": [2.26, 8.59, 5.49], "O87": [6.24, 6.14, 1.53], "O90": [10.21, 7.61, 4.58], "O92": [10.58, 8.81, 2.1], "O93": [3.69, 1.66, 1.51], "O99": [4.93, 10.49, 9.53], "O100": [1.46, 11.3, 2.14], "O102": [4.8, 6.02, 9.31], "O103": [6.62, 7.54, 8.59], "O104": [0.39, 7.26, 7.36], "O107": [0.8, 1.85, 4.31], "O108": [8.32, 9.97, 8.87], "O109": [8.91, 7.09, 2.38], "N111": [7.42, 8.54, 6.0]}}, {"charge": "−1", "unpaired_electrons": 0, "carriers": "on or beside the defect", "lowest_of_the_charges_tried_at_fermi_levels": "above 2.31 eV and below 3.12 eV", "formation_energy_in_hse06_ev": 6.82, "formation_energy_in_r2scan_ev": 5.83, "correction_included_in_hse06_ev": 0.12, "bonds_of_the_added_N": "O at 1.51, Al at 1.91, Al at 1.92, Al at 1.93 Å", "new_bonds_between_anions": ["O46–N111 at 1.51 Å"], "unpaired_electrons_tried_in_either_method": [0, 2], "starts": {"HSE06": 1, "r²SCAN": 32}, "largest_force_ev_per_angstrom": 0.025, "relaxed_positions_of_atoms_that_moved_over_0.15_angstrom": {"Al6": [9.07, 10.34, 7.22], "Al8": [6.65, 7.2, 6.4], "Al10": [0.5, 8.66, 6.09], "Al17": [8.82, 8.3, 3.78], "Al26": [1.54, 8.61, 3.7], "Al28": [7.83, 8.29, 9.19], "O46": [8.87, 8.84, 6.11], "O47": [6.42, 8.49, 10.19], "O64": [7.83, 11.13, 6.16], "O90": [10.31, 7.59, 4.45], "O91": [1.75, 6.82, 3.33], "O103": [7.26, 7.41, 7.92], "O108": [8.36, 9.89, 8.78], "N111": [7.68, 8.41, 5.3]}}, {"charge": "−2", "unpaired_electrons": 1, "carriers": "on or beside the defect", "formation_energy_in_hse06_ev": 10.03, "formation_energy_in_r2scan_ev": 7.95, "correction_included_in_hse06_ev": 0.72, "bonds_of_the_added_N": "Al at 1.87, Al at 1.88, Al at 1.89 Å", "atoms_with_most_spin": [{"atom": "N111", "spin": 0.82}, {"atom": "O46", "spin": 0.12, "from_the_added_atom_angstrom": 2.4, "bonds": "Al at 1.79, Al at 1.84, Al at 1.98 Å"}], "unpaired_electrons_tried_in_either_method": [1], "starts": {"HSE06": 1, "r²SCAN": 27}, "largest_force_ev_per_angstrom": 0.021, "relaxed_positions_of_atoms_that_moved_over_0.15_angstrom": {"Al6": [9.11, 10.29, 7.13], "Al8": [6.56, 7.16, 6.29], "Al10": [0.53, 8.72, 6.09], "Al13": [1.06, 7.46, 8.88], "Al17": [8.81, 8.32, 4.02], "Al26": [1.57, 8.59, 3.7], "O46": [9.14, 9.06, 5.82], "O64": [7.73, 11.07, 6.18], "O72": [4.76, 7.53, 6.71], "O90": [10.41, 7.59, 4.43], "O91": [1.79, 6.78, 3.29], "O100": [1.18, 11.42, 2.23], "O103": [7.4, 7.56, 7.67], "O105": [0.53, 9.9, 7.48], "O108": [8.41, 9.89, 8.72], "N111": [7.13, 8.2, 4.85]}}, {"charge": "−3", "unpaired_electrons": 0, "lowest_of_the_charges_tried_at_fermi_levels": "above 3.12 eV", "formation_energy_in_hse06_ev": 13.05, "formation_energy_in_r2scan_ev": 10.2, "correction_included_in_hse06_ev": 1.57, "bonds_of_the_added_N": "Al at 1.89, Al at 1.90, Al at 1.96, Al at 2.06 Å", "unpaired_electrons_tried_in_either_method": [0], "starts": {"HSE06": 1, "r²SCAN": 12}, "largest_force_ev_per_angstrom": 0.03, "relaxed_positions_of_atoms_that_moved_over_0.15_angstrom": {"Al3": [6.01, 9.54, 0.58], "Al6": [9.18, 10.5, 7.23], "Al8": [6.44, 7.28, 6.17], "Al10": [0.28, 8.75, 6.0], "Al13": [0.98, 7.5, 8.85], "Al15": [7.23, 1.61, 6.76], "Al16": [10.17, 10.48, 2.94], "Al17": [8.43, 8.01, 3.74], "Al20": [3.86, 6.62, 8.02], "Al26": [1.7, 8.69, 3.71], "Al32": [5.07, 8.83, 3.61], "Al33": [7.42, 0.11, 2.07], "Al34": [0.86, 10.21, 10.99], "Al37": [7.61, 10.04, 5.0], "Al39": [3.64, 8.94, 6.24], "Al43": [6.66, 2.52, 3.27], "O46": [8.99, 9.31, 5.89], "O47": [6.59, 8.39, 10.24], "O48": [0.74, 10.07, 4.47], "O54": [5.82, 9.78, 2.31], "O56": [5.45, 0.97, 6.61], "O59": [4.7, 9.84, 5.15], "O60": [2.74, 7.8, 8.67], "O63": [8.88, 7.27, 9.93], "O64": [7.85, 11.31, 6.22], "O67": [7.44, 10.63, 0.67], "O69": [5.52, 3.86, 2.58], "O71": [0.86, 8.27, -0.09], "O72": [4.6, 7.47, 6.65], "O74": [5.56, 2.47, 4.68], "O75": [4.46, 7.12, 3.46], "O76": [9.44, 1.05, 2.32], "O78": [3.16, 9.58, 3.04], "O81": [7.0, 1.32, 8.48], "O82": [4.36, 8.19, 0.45], "O83": [9.58, 1.12, 7.77], "O85": [8.48, 9.83, 3.31], "O86": [2.14, 8.44, 5.52], "O87": [6.13, 6.12, 1.62], "O90": [9.99, 7.52, 4.46], "O92": [10.79, 8.88, 2.01], "O95": [9.88, 11.12, 10.55], "O100": [1.29, 11.32, 2.08], "O101": [6.65, 0.49, 3.76], "O103": [7.11, 7.8, 7.61], "O104": [0.22, 7.34, 7.25], "O105": [0.51, 9.93, 7.45], "O107": [0.67, 2.11, 4.54], "O108": [8.39, 9.95, 8.71], "O109": [8.71, 7.2, 2.18], "N111": [6.79, 8.31, 4.61]}}]}